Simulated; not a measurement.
{"formula": "MnIn2Ti2S6", "space_group": "C2/m", "property": "magnetic moments under pressure", "method": {"name": "r²SCAN, from cells of slightly less and more volume with the shape and atoms relaxed, at 0 K", "program": "dft", "known_error": "In our tests of r²SCAN on three strongly magnetic metals, the net moment's fall with pressure was within 12% of the measured one in two of them, but three times too small in YFe₂, and in 29 crystals whose d ln m/d ln V was 1 or more, another meta-GGA found no magnetic order in half, and typically differed by a factor of two in the rest."}, "notes": ["The remaining notes are on the crystal's structure and ground state.", "r²SCAN can give a metal moments that are too large, or that the real one lacks, and can choose the wrong order."], "caution": "The crystal's structure or ground state is in some doubt; see the notes after the results.", "values": {"log_moment_slope_with_log_volume": 0.06, "hydrostatic_bulk_modulus_GPa": 36.7}, "structure": {"cell": {"a": 6.159, "b": 10.712, "c": 7.456, "beta": 105.29}, "sites": [["Mn", "2a", 0, 0, 0], ["In", "4h", 0, 0.1623, 0.5], ["Ti", "4g", 0, 0.3332, 0], ["S", "4i", 0.283, 0, 0.8091], ["S", "8j", 0.2349, 0.1745, 0.1947]], "relaxed_in": "r²SCAN", "starting_structure": "a calculated one from the Alexandria database"}, "ground_state": {"method": "r²SCAN", "program": "dft", "energy_above_hull_meV_per_atom": 100, "magnetic_order": "ferromagnetic", "kind_of_order_is_decided_in_this_method": false}, "notes_on_the_results": {"notes": ["With 2% less and more volume (steps of 0.02 in ln V), and the shape and atoms relaxed, in the same magnetic order, the pressure changes by +0.76 and −0.70 GPa, which is a bulk modulus of 36.7 GPa. Each 1% of volume changes a by 0.18%, b by 0.23% and c by 0.56%, and the angles too.", "The integral of the spin density's size, which is 0.47 μB per atom, changes by −0.15% when squeezed and by +0.09% when stretched, so d ln m/d ln V is 0.06. The net moment changes by −0.011 and +0.007 μB per formula unit.", "The remaining notes are on the crystal's structure and ground state.", "The magnetic order is undecided, since the lowest states are too close to rank with confidence.", "The ground state's bands, in r²SCAN, touch or overlap only slightly, and that functional can close a real gap."]}, "run_times": {"this_property": ["r²SCAN relaxation in a fixed cell, 7 runs (11 atoms, 384 k-points, spin-polarised): from 18 s (1 step) to 53 s (4 steps) on 16 vCPUs (AMD EPYC), summing to 4.3 min."]}}